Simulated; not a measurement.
{"formula": "C6H6N4NiS2", "space_group": "P2_12_12_1", "property": "band gap", "method": {"name": "HSE06, without phonons or spin–orbit coupling", "program": "dft", "known_error": "In our tests on 44 magnetic insulators of 3d metals, HSE06 missed the measured gap, mostly an edge of absorption, by 0.7 eV on average, and was usually too wide."}, "notes": ["The least direct gap is taken within one spin.", "HSE06's band edges were sought on its k-mesh, at points where the ground state's bands lie at or near their edges, and where its own levels pointed to a narrower gap. So a place that symmetry doesn't fix is usually taken from those bands, and is only rough.", "HSE06 can open a false gap in a magnetic chalcogenide, pnictide or intermetallic compound of V, Cr, Fe, Co or Ni that is really a metal, or make a real gap far too wide: in one of our tests three times the measured one.", "Excitations within a partly filled d shell can absorb light far below this gap.", "Coordinates of k are in the reciprocal axes of the conventional cell.", "The remaining notes are on the crystal's structure and ground state.", "r²SCAN+rVV10 can choose the wrong magnetic order, or give one to a crystal that really has none."], "caution": "The crystal's structure or ground state is in some doubt; see the notes after the results.", "structure": {"cell": {"a": 8.855, "b": 8.934, "c": 11.81}, "sites": [["Ni", "4a", 0.102, 0.1624, 0.1274], ["C", "4a", 0.0439, 0.3413, 0.3559], ["C", "4a", 0.0674, 0.5685, 0.8759], ["C", "4a", 0.0772, 0.9948, 0.629], ["C", "4a", 0.194, 0.3627, 0.6317], ["C", "4a", 0.2225, 0.8035, 0.3937], ["C", "4a", 0.248, 0.487, 0.1243], ["N", "4a", 0.0017, 0.9632, 0.1332], ["N", "4a", 0.0981, 0.7643, 0.3787], ["N", "4a", 0.1938, 0.9387, 0.6328], ["N", "4a", 0.2042, 0.366, 0.1208], ["H", "4a", 0.0694, 0.642, 0.9498], ["H", "4a", 0.0852, 0.6352, 0.7996], ["H", "4a", 0.0743, 0.3676, 0.654], ["H", "4a", 0.1573, 0.4855, 0.8839], ["H", "4a", 0.2055, 0.3053, 0.5504], ["H", "4a", 0.2573, 0.3011, 0.6959], ["S", "4a", 0.1089, 0.1711, 0.3416], ["S", "4a", 0.1025, 0.147, 0.9154]], "relaxed_in": "r²SCAN+rVV10", "starting_structure": "a measured one from the Crystallography Open Database"}, "values": {"band_gap_eV": 3.83, "gap_type": "between opposite spins", "valence_top_at": "near k = (0, 0, 0.39)", "conduction_bottom_at": "near k = (0.33, 0, 0)", "least_direct_gap_eV": 3.92, "least_direct_gap_at": "zone-boundary point k = (0, 0.5, 0)"}, "ground_state": {"method": "r²SCAN+rVV10", "program": "dft", "energy_above_hull_meV_per_atom": 266, "band_gap_eV": 2.21, "magnetic_order": "ferromagnetic"}, "notes_on_the_results": {"notes": ["The valence top is in the majority spin, and the conduction bottom in the other.", "The remaining notes are on the crystal's structure and ground state.", "Its volume ends 6% smaller than in the measured structure from which it began."]}, "run_times": {"this_property": ["HSE06 single point with band energies (76 atoms, 8 k-points, bands at 6 k-points, spin-polarised): 2.1 min on 32 vCPUs (AMD EPYC)."]}}